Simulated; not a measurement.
{"material": "amorphous SiO₂/largely crystalline HfO₂ with an oxide layer of 75% Sr and 25% Ta", "family": "dipole layers between amorphous silica and largely crystalline hafnia", "design": {"dopant": "Sr", "codopant": "Ta", "share": 25}, "added_cations_1e14_per_cm2": {"Sr": 5.44, "Ta": 1.81}, "method": "Learned potentials made this structure. NEP89 quenched the two films, and PET-MAD relaxed them, and then, with every mass set to 25 u, melted the middle of the stack at 5000 K, held it at 3200 K for 4.5 ps, cooled it to 1400 K in 9 ps and then to 100 K, and relaxed it. r²SCAN at 500 eV (PAW, Γ point, dipole correction) then relaxed it for up to 12 steps, towards 0.12 eV/Å. Atoms tagged 0 stayed where the potentials put them, and those tagged 2 moved as one body. The undoped stacks' and crystalline oxides' values were calculated beforehand in the DFT code, with the same PAW files. A threshold shift is the vacuum step of a blank, which is the same stack with a layer of HfO₂, less this stack's.", "check_against_measurements": "This method missed its check: for six elements, differences between mean shifts were 0.32 V off, where 0.25 was allowed and predicting no change gives 0.44. That supports a large change's direction, and not its size. The other quantities are unchecked. Measured with Sr alone, in other stacks: the most negative of five caps of unknown dose (Kirsch et al., Applied Physics Letters, 2008), whose shifts were 0.25 to 0.6 V in size (Sivasubramani et al., VLSI Symposium 2007).", "limits": "There is no silicon channel, gate metal or fixed charge, and the layer was put at the interface by hand. The potentials have no explicit long-range electrostatics. PET-MAD's energies favour large dipoles more than r²SCAN's do, so it probably exaggerates differences between layers. The slab's free faces can set its gap. The melt's height is fixed by an assumed volume for each oxide, which the added thickness mostly repeats.", "note": "This is one small glass. Its step scatters from glass to glass by 0.6 to 1.2 V, depending on the layer, so only the mean of many is a prediction. A state's shares are as the DFT code divides it among the atoms, and another division would give other shares.", "zero_of_the_shifts": "The blank only adds HfO₂ to HfO₂, which should shift nothing, yet its vacuum step lies 0.26 ± 0.05 V from that of the stack with no layer, for an unknown cause. So the zero of these shifts is unsure by about that much, and those from the blank were mostly more negative than the measured ones.", "threshold_shift_of_all_cells_V": {"mean": -0.908, "standard_error": 0.078, "cells": 128, "mean_from_the_stack_with_no_layer": -0.643}, "r2SCAN": {"vacuum_step_hafnia_less_silica_eV": -0.841, "slab_gap_eV": 4.143, "highest_filled_state_shares": {"O": 0.94, "Si": 0.01, "Hf": 0.04, "Sr": 0.01, "Ta": 0.0}, "lowest_empty_state_shares": {"O": 0.4, "Si": 0.01, "Hf": 0.33, "Sr": 0.02, "Ta": 0.25}, "threshold_shift_V": -1.086, "largest_force_left_eV_per_angstrom": 0.078, "dopants": {"Sr": {"effective_coordination_number": 5.47, "oxygen_bond_angstrom": 2.587, "share_of_its_oxygens_on_Si": 0.54, "share_of_its_oxygens_on_Hf": 0.57}, "Ta": {"effective_coordination_number": 5.12, "oxygen_bond_angstrom": 1.959, "share_of_its_oxygens_on_Si": 0.09, "share_of_its_oxygens_on_Hf": 0.82}}, "Si_O_Si_bridges": 43, "oxygens_on_one_Si": 11, "O_O_bonds": 0}, "structure_from_the_learned_potentials": {"cell_angstrom": [10.5, 10.5, 29.0], "elements": "O O O O Si O O Si Si Si O O Si O O O O Si Si O O O O O Si Si O Si O O O O O Si Si Si O Si Si Si Si O O O O O O Si O O O O O O O O O O Si Si Si O O Si O O Si O O O Si O O O O O Hf O O Hf O O O O Hf O O O O O O O Hf O Hf O Hf O O Hf O O Hf Hf Hf Hf O Hf Hf O O Hf O O Hf O O O O O O Hf Hf O Hf O O O O O Hf Hf Hf O O Hf O Hf O O Hf O O O Sr Ta O O O O Sr O Ta Sr Sr O O O O O O Sr Sr", "tags": "1011010000011000100100010110010101111111100011011001010111101110100100012111122221221221111122111222111211122112121221212111211212122222122112221111111111111111111", "positions_angstrom": [[4.426, 5.964, 12.213], [8.428, 9.501, 7.249], [1.348, 2.461, 9.345], [4.913, 7.879, 10.488], [6.46, 1.243, 5.773], [8.275, 6.905, 15.745], [7.334, 5.438, 5.49], [0.918, 10.482, 6.287], [5.293, 10.36, 8.017], [8.407, 6.592, 5.948], [3.147, 2.494, 5.856], [6.043, 3.904, 19.917], [6.491, 8.175, 10.851], [2.041, 4.934, 5.826], [6.105, 4.55, 7.739], [6.341, 0.931, 7.365], [5.212, 0.073, 9.598], [0.314, 2.493, 8.1], [7.405, 8.448, 7.945], [10.249, 1.118, 13.667], [0.814, 1.424, 7.009], [8.409, 8.034, 5.117], [5.873, 8.886, 7.556], [4.792, 5.334, 9.81], [0.693, 5.272, 6.694], [6.096, 0.034, 12.847], [5.713, 1.399, 11.992], [3.574, 0.929, 5.901], [9.287, 2.164, 8.493], [5.564, 2.896, 9.567], [3.861, 0.274, 7.376], [7.102, 0.399, 14.027], [2.281, 0.068, 5.389], [0.666, 9.597, 9.114], [4.083, 6.48, 10.674], [0.648, 4.425, 14.328], [0.089, 8.146, 15.811], [1.035, 6.55, 9.533], [8.923, 1.286, 9.839], [9.926, 6.67, 15.76], [0.047, 2.086, 12.446], [7.872, 6.982, 7.44], [10.147, 10.115, 5.338], [5.003, 0.852, 5.103], [6.752, 9.408, 11.844], [0.012, 5.606, 10.257], [0.218, 3.897, 7.358], [5.666, 1.469, 10.341], [6.301, 4.472, 15.922], [9.927, 5.966, 5.923], [1.153, 6.205, 7.921], [6.668, 4.561, 12.94], [7.592, 0.254, 5.112], [0.594, 8.125, 9.723], [3.555, 4.084, 7.866], [7.357, 1.225, 10.07], [4.646, 9.822, 13.249], [5.957, 7.03, 14.016], [2.186, 1.44, 10.301], [6.264, 4.364, 6.108], [6.028, 5.997, 12.768], [9.829, 10.431, 9.632], [2.541, 6.55, 10.27], [4.898, 4.13, 8.78], [1.489, 1.585, 11.813], [6.743, 2.852, 5.658], [3.355, 4.049, 6.241], [1.92, 10.416, 9.793], [0.94, 9.397, 7.491], [4.732, 4.597, 5.552], [8.635, 9.6, 5.64], [7.437, 8.388, 9.559], [4.502, 9.539, 22.082], [8.96, 9.596, 18.32], [5.213, 7.325, 16.41], [3.351, 3.87, 20.04], [9.584, 4.769, 18.519], [7.271, 0.792, 23.842], [1.973, 9.537, 21.876], [0.731, 2.539, 23.464], [7.27, 7.795, 23.853], [0.852, 4.61, 19.517], [7.27, 4.288, 23.848], [4.827, 4.293, 23.89], [1.083, 1.824, 16.026], [4.827, 7.787, 23.893], [4.506, 2.541, 22.077], [5.204, 10.099, 15.801], [8.604, 4.667, 20.259], [6.278, 9.0, 17.987], [10.446, 5.889, 17.072], [3.402, 7.521, 20.227], [5.976, 2.54, 23.471], [9.749, 9.538, 22.085], [1.861, 6.442, 19.607], [2.47, 1.827, 14.622], [4.944, 2.334, 19.862], [4.829, 0.792, 23.893], [7.222, 6.048, 21.893], [5.974, 9.539, 23.474], [3.666, 9.354, 17.844], [8.809, 8.067, 20.32], [8.905, 1.236, 18.253], [0.725, 6.04, 23.466], [1.799, 2.53, 19.671], [10.267, 9.539, 19.882], [0.349, 0.966, 19.313], [3.388, 7.789, 22.362], [5.97, 6.04, 23.474], [10.288, 5.836, 14.392], [7.122, 0.949, 17.195], [8.635, 7.791, 22.375], [8.838, 3.161, 17.825], [7.22, 9.541, 21.889], [6.827, 5.656, 19.876], [4.504, 6.041, 22.074], [10.083, 4.293, 23.895], [8.548, 0.485, 20.271], [2.024, 7.792, 23.84], [5.852, 0.471, 19.575], [9.751, 6.043, 22.081], [1.889, 8.587, 16.876], [7.232, 9.332, 19.759], [3.212, 1.186, 20.204], [3.39, 4.29, 22.358], [1.564, 10.365, 16.317], [1.847, 2.726, 17.65], [1.977, 2.542, 21.876], [6.078, 7.623, 20.048], [2.024, 4.286, 23.833], [4.638, 7.69, 18.558], [3.392, 0.79, 22.359], [8.638, 4.292, 22.373], [10.084, 0.791, 23.893], [9.753, 2.543, 22.081], [0.729, 9.537, 23.466], [9.691, 1.025, 16.455], [8.641, 0.791, 22.37], [2.024, 0.787, 23.83], [4.617, 2.018, 17.849], [4.714, 8.468, 14.769], [1.974, 6.046, 21.88], [10.082, 7.788, 23.897], [7.226, 2.545, 21.887], [7.995, 2.544, 15.166], [5.337, 0.247, 17.549], [0.934, 8.143, 18.986], [6.958, 6.767, 11.587], [10.437, 3.435, 15.399], [3.676, 1.845, 10.648], [8.692, 4.759, 11.282], [0.177, 3.7, 12.852], [6.671, 6.092, 16.6], [3.596, 4.338, 16.884], [1.936, 10.215, 13.666], [2.823, 6.617, 17.865], [2.223, 4.595, 14.51], [9.476, 2.135, 11.183], [5.462, 5.798, 18.222], [7.914, 5.949, 18.125], [2.819, 8.24, 15.094], [3.597, 3.17, 12.915], [8.379, 9.566, 15.762]]}, "structure_after_r2SCAN": {"cell_angstrom": [10.5, 10.5, 29.0], "elements": "O O O O Si O O Si Si Si O O Si O O O O Si Si O O O O O Si Si O Si O O O O O Si Si Si O Si Si Si Si O O O O O O Si O O O O O O O O O O Si Si Si O O Si O O Si O O O Si O O O O O Hf O O Hf O O O O Hf O O O O O O O Hf O Hf O Hf O O Hf O O Hf Hf Hf Hf O Hf Hf O O Hf O O Hf O O O O O O Hf Hf O Hf O O O O O Hf Hf Hf O O Hf O Hf O O Hf O O O Sr Ta O O O O Sr O Ta Sr Sr O O O O O O Sr Sr", "tags": "1011010000011000100100010110010101111111100011011001010111101110100100012111122221221221111122111222111211122112121221212111211212122222122112221111111111111111111", "positions_angstrom": [[4.339, 6.034, 12.2], [8.428, 9.501, 7.249], [1.351, 2.448, 9.339], [4.917, 7.857, 10.41], [6.46, 1.243, 5.773], [7.858, 6.561, 15.655], [7.334, 5.438, 5.49], [0.918, 10.482, 6.287], [5.293, 10.36, 8.017], [8.407, 6.592, 5.948], [3.147, 2.494, 5.856], [5.37, 3.547, 19.702], [6.48, 8.113, 10.826], [2.041, 4.934, 5.826], [6.105, 4.55, 7.739], [6.341, 0.931, 7.365], [5.175, 0.039, 9.592], [0.314, 2.493, 8.1], [7.405, 8.448, 7.945], [10.207, 0.976, 13.594], [0.814, 1.424, 7.009], [8.409, 8.034, 5.117], [5.873, 8.886, 7.556], [4.752, 5.316, 9.824], [0.693, 5.272, 6.694], [5.911, -0.14, 12.799], [5.626, 1.273, 11.994], [3.574, 0.929, 5.901], [9.287, 2.164, 8.493], [5.51, 2.877, 9.569], [3.861, 0.274, 7.376], [6.793, 0.203, 14.076], [2.281, 0.068, 5.389], [0.609, 9.572, 9.097], [4.042, 6.5, 10.631], [0.371, 4.247, 14.308], [-0.356, 7.809, 15.765], [1.0, 6.541, 9.524], [8.852, 1.252, 9.794], [9.481, 6.341, 15.713], [-0.021, 1.974, 12.39], [7.872, 6.982, 7.44], [10.147, 10.115, 5.338], [5.003, 0.852, 5.103], [6.741, 9.33, 11.831], [0.028, 5.562, 10.271], [0.218, 3.897, 7.358], [5.576, 1.444, 10.351], [5.771, 4.18, 15.657], [9.927, 5.966, 5.923], [1.153, 6.205, 7.921], [6.538, 4.411, 12.775], [7.592, 0.254, 5.112], [0.488, 8.095, 9.681], [3.555, 4.084, 7.866], [7.29, 1.207, 10.043], [4.484, 9.545, 13.036], [5.852, 6.731, 14.105], [2.161, 1.397, 10.28], [6.264, 4.364, 6.108], [5.948, 5.872, 12.719], [9.766, 10.399, 9.584], [2.507, 6.618, 10.242], [4.898, 4.13, 8.78], [1.453, 1.549, 11.781], [6.743, 2.852, 5.658], [3.355, 4.049, 6.241], [1.862, 10.374, 9.797], [0.94, 9.397, 7.491], [4.732, 4.597, 5.552], [8.635, 9.6, 5.64], [7.451, 8.343, 9.558], [3.827, 9.114, 21.878], [8.442, 9.22, 18.129], [4.596, 6.998, 16.204], [2.74, 3.456, 19.86], [8.969, 4.382, 18.371], [6.596, 0.367, 23.638], [1.298, 9.112, 21.672], [0.056, 2.114, 23.26], [6.595, 7.37, 23.65], [0.237, 4.192, 19.346], [6.595, 3.862, 23.644], [4.152, 3.868, 23.687], [0.649, 1.484, 15.789], [4.152, 7.362, 23.689], [3.831, 2.116, 21.873], [4.653, 9.753, 15.605], [7.945, 4.238, 20.064], [5.734, 8.6, 17.77], [9.963, 5.515, 17.006], [2.782, 7.084, 20.012], [5.301, 2.114, 23.267], [9.074, 9.113, 21.881], [1.257, 6.047, 19.314], [2.266, 1.728, 14.618], [4.358, 1.912, 19.728], [4.154, 0.366, 23.689], [6.547, 5.622, 21.689], [5.299, 9.114, 23.27], [3.137, 9.03, 17.674], [8.197, 7.65, 20.109], [8.43, 0.848, 18.094], [0.05, 5.614, 23.263], [1.189, 2.135, 19.487], [9.697, 9.1, 19.724], [-0.232, 0.554, 19.198], [2.713, 7.364, 22.158], [5.295, 5.615, 23.27], [9.919, 5.595, 14.309], [6.619, 0.555, 17.085], [7.96, 7.366, 22.172], [8.305, 2.775, 17.603], [6.545, 9.116, 21.685], [6.199, 5.269, 19.644], [3.83, 5.616, 21.87], [9.408, 3.868, 23.691], [7.916, 0.087, 20.07], [1.349, 7.367, 23.636], [5.223, 0.03, 19.408], [9.076, 5.618, 21.877], [1.491, 8.27, 16.57], [6.647, 8.936, 19.548], [2.607, 0.783, 20.01], [2.716, 3.865, 22.155], [1.18, 10.038, 15.935], [1.306, 2.297, 17.489], [1.302, 2.117, 21.672], [5.467, 7.239, 19.854], [1.349, 3.861, 23.629], [4.05, 7.323, 18.366], [2.718, 0.364, 22.155], [7.964, 3.866, 22.17], [9.409, 0.366, 23.69], [9.078, 2.118, 21.877], [0.054, 9.112, 23.262], [9.253, 0.687, 16.295], [7.966, 0.365, 22.167], [1.349, 0.362, 23.626], [4.1, 1.644, 17.692], [4.337, 8.129, 14.544], [1.3, 5.621, 21.676], [9.407, 7.362, 23.694], [6.551, 2.12, 21.683], [7.61, 2.308, 15.106], [4.824, -0.111, 17.372], [0.365, 7.769, 18.813], [6.9, 6.715, 11.616], [10.101, 3.201, 15.272], [3.651, 1.788, 10.638], [8.722, 4.734, 11.377], [0.078, 3.576, 12.784], [6.125, 5.81, 16.326], [3.132, 3.905, 16.792], [1.901, 10.115, 13.503], [2.258, 6.294, 17.604], [1.928, 4.491, 14.535], [9.414, 2.042, 11.153], [4.893, 5.461, 17.964], [7.317, 5.541, 17.902], [2.42, 7.968, 14.781], [3.384, 3.111, 13.0], [7.974, 9.198, 15.65]]}, "run_times": ["melt and quench of 2 cells with the learned potential PET-MAD, 64 runs (163 atoms): 2,571 to 5,003 s each on 4 vCPUs (AMD EPYC, Intel Xeon).", "r²SCAN relaxation, 128 runs (163 atoms): 130 to 856 s each on 16 vCPUs (AMD EPYC, Intel Xeon).", "HSE06 single point, 4 runs (163 atoms): 419 to 709 s each on 16 vCPUs (AMD EPYC, Intel Xeon)."]}